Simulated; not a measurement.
{"formula": "Rb2HgI2F2", "space_group": "I4/mmm", "property": "Bader charges", "method": {"name": "r²SCAN+rVV10, with Bader's analysis of the density", "program": "our DFT code", "known_error": "In our tests on over 100 crystals, our DFT code's and VASP's mean charges of an element differed by 0.01 e in the median, and by about 0.3 e at most, in perchlorates, where our DFT code's match a calculation with all the electrons."}, "notes": ["A Bader charge is not an oxidation state: in a salt it's usually smaller, and in an alloy it also counts how the atoms share the space.", "Our own script averages the atoms' charges, and gives any maximum of the density on a bond between two like atoms of a non-metal or metalloid to those atoms.", "The values leave out spin–orbit coupling.", "The remaining notes are on the crystal's structure and ground state.", "The gap of a halide in r²SCAN+rVV10 is typically 25 to 35% too narrow, by our tests.", "With spin–orbit coupling a gap in r²SCAN+rVV10 is usually too narrow, so it needn't be nearer the real one than the gap without."], "values": {"mean_charges_e": {"Rb": 0.85, "Hg": 0.85, "I": -0.48, "F": -0.8}, "mean_basin_volumes_Å3": {"Rb": 25.6, "Hg": 19.9, "I": 49.8, "F": 15.3}}, "structure": {"cell": {"a": 4.913, "c": 16.689}, "sites": [["Rb", "4e", 0, 0, 0.3978], ["Hg", "2a", 0, 0, 0], ["I", "4e", 0, 0, 0.1665], ["F", "4c", 0, 0.5, 0]], "relaxed_in": "r²SCAN+rVV10", "starting_structure": "a calculated one from the Alexandria database"}, "ground_state": {"method": "r²SCAN+rVV10", "program": "our DFT code", "energy_above_hull_meV_per_atom": 0, "magnetic_order": "none"}, "run_times": {"this_property": ["Our DFT code, r²SCAN+rVV10 single point with Bader charges (7 atoms, 243 k-points): 10 s on 4 vCPUs (AMD EPYC)."]}}